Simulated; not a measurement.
{"formula": "C14H4N2O8Pb2", "space_group": "C2/c", "property": "spin–orbit splittings at the band edges", "method": {"name": "r²SCAN with spin–orbit coupling", "program": "dft", "known_error": "In our tests on 11 semiconductors with no atom heavier than tellurium, r²SCAN's split-off energies were typically 5% under the measured ones (in Carrier and Wei, arXiv:cond-mat/0403409), while its gaps are usually too narrow, and its spin splittings have had only one test against measurement (Sakano et al., arXiv:1205.3005)."}, "notes": ["The bands, and so the gap, were made self-consistent with spin–orbit coupling, with no atom moved.", "The crystal has an inversion, which with time reversal keeps every level twofold, so no band's spins are split.", "Coordinates of k are in the reciprocal axes of the conventional cell.", "The remaining notes are on the crystal's structure and ground state.", "The gap in r²SCAN+rVV10 is typically 20 to 30% too narrow, by our tests."], "values": {"r²SCAN_gap_without_the_coupling_eV": 2.28, "r²SCAN_gap_with_the_coupling_eV": 2.25, "valence_top_at": "Γ", "conduction_bottom_at": "near k = (0.02, 0.48, 0.02)", "valence_spin_splitting_meV": 0, "valence_spin_splitting_coefficient_α_eV_Å": 0, "conduction_spin_splitting_meV": 0, "conduction_spin_splitting_coefficient_α_eV_Å": 0}, "structure": {"cell": {"a": 19.3, "b": 5.425, "c": 13.92, "beta": 105.36}, "sites": [["Pb", "8f", 0.2076, 0.1028, 0.3662], ["C", "8f", 0.0276, 0.4542, 0.0439], ["C", "8f", 0.042, 0.4236, 0.6355], ["C", "8f", 0.0691, 0.2463, 0.0378], ["C", "8f", 0.0939, 0.4832, 0.2163], ["C", "8f", 0.1173, 0.3801, 0.814], ["C", "8f", 0.1196, 0.1652, 0.1225], ["C", "8f", 0.1683, 0.0487, 0.6191], ["O", "8f", 0.0933, 0.1658, 0.8161], ["O", "8f", 0.1621, 0.485, 0.8849], ["O", "8f", 0.1658, 0.1453, 0.537], ["O", "8f", 0.2108, 0.1163, 0.7013], ["N", "8f", 0.1303, 0.2785, 0.2101], ["H", "8f", 0.0148, 0.2564, 0.6469], ["H", "8f", 0.0654, 0.1488, 0.9688]], "relaxed_in": "r²SCAN+rVV10", "starting_structure": "a measured one from the Crystallography Open Database"}, "ground_state": {"method": "r²SCAN+rVV10", "program": "dft", "energy_above_hull_meV_per_atom": 177, "magnetic_order": "none"}, "notes_on_the_results": {"notes": ["Without the coupling, neither edge is a threefold level that lies clear of the other bands, so no split-off energy is given."]}, "run_times": {"this_property": ["r²SCAN single point, 2 runs (60 atoms): 12 s (25 k-points) and 19 s (60 k-points) on 16 vCPUs (AMD EPYC).", "r²SCAN single point with band energies, 2 runs (60 atoms, 25 k-points): 22 s (bands at 22 k-points) and 27 s (bands at 49 k-points) on 16 vCPUs (AMD EPYC).", "r²SCAN+SOC single point with band energies (60 atoms, 25 k-points, with a search for the band edges over many further k-points): 69 s on 16 vCPUs (Intel Xeon).", "Together these used 40 vCPU-minutes."]}}